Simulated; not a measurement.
{"formula": "CmOCl", "space_group": "P4/nmm", "property": "refractive index and optical absorption", "method": {"name": "r²SCAN by independent particles, moved to HSE06's gap, without excitons, local fields, phonons or spin–orbit coupling", "program": "dft", "known_error": "We have no test on magnets, and in our tests on 54 other crystals with direct gaps over 1.2 eV, it missed the refractive index measured below the gap by 3% on average."}, "notes": ["In a magnet one shift for all transitions is crude, and those within an ion's own shell, which colour many such crystals, are missing. If p, d or f levels of Cm form a band edge, spin–orbit coupling mixes them, which can brighten a weak or forbidden transition, though not one that parity forbids, and can shrink the spread between polarisations. r²SCAN misplaces the f levels of Cm, so the transitions from or to them are unreliable.", "Spin–orbit coupling, which is left out, narrows the band gap by an estimated 0.29 eV, and may move the onsets by as much.", "The onsets share the error of HSE06's gap. We have no test on such magnets, and in our tests on four magnetic dioxides of actinides HSE06 missed the measured gap by 0.3 eV on average.", "The remaining notes are on the crystal's structure and ground state.", "Nearly all the compounds of Cm from which the hull is built are copies of like elements' compounds, so a missing competing phase is likelier than usual.", "The gap in r²SCAN is typically 20 to 30% too narrow, by our tests.", "With spin–orbit coupling a gap in r²SCAN is usually too narrow, so it needn't be nearer the real one than the gap without.", "r²SCAN can choose the wrong magnetic order, or give one to a crystal that really has none."], "values": {"refractive_index_at_long_wavelengths": 2.03, "electronic_permittivity": 4.13, "refractive_index_at_589_nm": 2.06, "refractive_index_at_589_nm_by_polarisation": {"across c": 2.08, "along c": 2.04}, "birefringence_at_long_wavelengths": 0.035, "birefringence_at_589_nm": 0.037, "abbe_number": 46, "onset_of_direct_absorption_at_1_per_μm_eV": 5.72, "onset_above_band_gap_eV": 0.39, "onset_of_direct_absorption_at_10_per_μm_eV": 6.07, "direct_absorption_at_589_nm_per_μm": 0, "efficiency_of_an_ideal_solar_cell_0.5_μm_thick_by_direct_absorption_percent": 0.0}, "structure": {"origin_choice": 2, "cell": {"a": 3.99, "c": 6.816}, "sites": [["Cm", "2c", 0.25, 0.25, 0.1748], ["O", "2a", 0.75, 0.25, 0], ["Cl", "2c", 0.25, 0.25, 0.6301]], "relaxed_in": "r²SCAN", "starting_structure": "a guess, made by putting other elements into another crystal's structure, with its cell estimated from like compounds, by learned potentials and a fit to DFT's volumes"}, "ground_state": {"method": "r²SCAN", "program": "dft", "energy_above_hull_meV_per_atom": 0, "magnetic_order": "antiferromagnetic"}, "notes_on_the_results": {"notes": ["Every transition is moved up by 1.72 eV, which makes the least direct gap 5.64 eV, as in HSE06. The band gap in HSE06 is 5.33 eV, and without phonons nothing is absorbed between the two.", "The transition across r²SCAN's least direct gap is forbidden or nearly so: its Kane energy 2|p|²/m is under 0.01 eV. The first transition at that point whose mean Kane energy is 1 eV or more lies 1.59 eV higher.", "Some polarisation reaches 1 per μm at 5.69 eV, and at 5.91 eV all of them do, a spread of 0.22 eV. By axis, it is first reached at 5.69 eV across c and 5.91 eV along c.", "Up to 13 eV, the mean ε₂, smoothed by 0.1 eV, has peaks of 2.7 at 6.3 eV, 5.9 at 7.8 eV and 7.4 at 10.8 eV.", "The remaining notes are on the crystal's structure and ground state.", "Rough estimates put some other structures of this formula higher. They rest partly on a stored DFT result in the DFT code's r²SCAN+rVV10, shifted by a fit to the scale of the DFT code's r²SCAN, and partly on a structure that a learned potential relaxed, and DFT didn't."]}, "run_times": {"this_property": ["HSE06 single point with band energies (12 atoms, 36 k-points, bands at 5 k-points, spin-polarised): 2.4 min on 16 vCPUs (Intel Xeon).", "r²SCAN single point with independent-particle optics, 2 runs (12 atoms, 196 k-points, spin-polarised): 44 s (1 k-point for the optics, 72 empty bands) and 16 min (92 empty bands, k·p interpolation between the k-points) on 4 vCPUs (Intel Xeon).", "Together these used 1.8 vCPU-hours."]}}